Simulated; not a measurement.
{"formula": "La2RhAg", "space_group": "P2_1/m", "property": "relaxed structure and formation energy", "method": {"name": "r²SCAN", "program": "dft", "known_error": "On alloys and other crystals with few anions or none in our tests, it missed measured formation enthalpies by 0.05 eV per atom and volumes by 1.5% on average. Its competing phases and elements may have used any of our builds. Put on one zero, their energies agreed within 0.13 meV per atom in nine of ten, but about one magnetic run in fifty ended in another state."}, "notes": ["A learned potential took the relaxation's first steps, and DFT finished it. No distortion of lower symmetry was looked for, except any that an order of spins or orbitals brings, so the crystal may be unstable against one.", "The hull is built from a list of measured and predicted phases of these elements, in the same method. Most of those were relaxed by a learned potential and then loosely by DFT, which in a few left the potential's cell as it was.", "In our tests the cohesive energies of 22 transition metals missed by 0.4 eV per atom on average, and a compound carries its elements' errors in proportion.", "The states at the Fermi level are averaged over about 0.1 eV.", "A label such as La1 counts that element's sites, in the structure's order.", "The formation energy is relative to double hcp La, fcc Rh and fcc Ag."], "values": {"formation_energy_eV_per_atom": -0.565, "energy_above_hull_meV_per_atom": 0, "cohesive_energy_eV_per_atom": 4.61, "band_gap_eV": 0.0, "states_at_fermi_level_per_eV_per_atom": 0.71, "unenhanced_sommerfeld_coefficient_mJ_per_K2_per_mol_of_atoms": 1.68, "density_g_per_cm3": 7.61, "volume_Å3_per_atom": 26.65, "magnetic_order": "none", "dimensions_of_bonding": 3, "is_polar": false, "nearest_neighbours_Å": {"Ag–Ag": 2.88, "La–Rh": 2.91}, "neighbours": {"La1": "4 Rh (2 at 2.97, 1 at 2.98 and 1 at 3.41 Å), 3 Ag (2 at 3.25 and 1 at 3.31 Å) and 7 La at 3.70 to 3.99 Å", "La2": "3 Rh (2 at 2.91 and 1 at 3.06 Å), 4 Ag (2 at 3.31, 1 at 3.38 and 1 at 3.39 Å) and 5 La (1 at 3.70, 2 at 3.81 and 2 at 3.99 Å)", "Rh": "7 La at 2.91 to 3.41 Å and 2 Rh at 3.19 Å", "Ag": "2 Ag at 2.88 Å (103° apart) and 7 La at 3.25 to 3.39 Å"}, "lowest_mixture_of_other_formulas": [{"formula": "LaAg2", "space_group": "Imma", "share_of_atoms": 0.375, "formation_energy_eV_per_atom": -0.3, "structure_is_from": "the Materials Project"}, {"formula": "La5Rh3", "space_group": "P-1", "share_of_atoms": 0.333, "formation_energy_eV_per_atom": -0.67, "structure_is_from": "Alexandria"}, {"formula": "La4Rh3", "space_group": "I-43d", "share_of_atoms": 0.292, "formation_energy_eV_per_atom": -0.736, "structure_is_from": "the Materials Project"}], "energy_above_that_mixture_meV_per_atom": -15}, "structure": {"cell": {"a": 6.117, "b": 4.498, "c": 8.284, "beta": 110.73}, "sites": [["La", "2e", 0.2164, 0.25, 0.1615], ["La", "2e", 0.2478, 0.25, 0.7237], ["Rh", "2e", 0.6969, 0.25, 0.0426], ["Ag", "2e", 0.6564, 0.25, 0.5362]], "relaxed_in": "r²SCAN", "before_relaxation": {"source": "a guess, made by putting other elements into another crystal's structure, and relaxing or resizing it with learned potentials", "space_group": "P2_1/m", "cell": {"a": 6.125, "b": 4.424, "c": 8.202, "beta": 109.87}, "sites": [["La", "2e", 0.2266, 0.25, 0.1552], ["La", "2e", 0.2356, 0.25, 0.7164], ["Rh", "2e", 0.6973, 0.25, 0.0469], ["Ag", "2e", 0.6576, 0.25, 0.5404]]}}, "notes_on_the_results": {"notes": ["Learned potentials relaxed some other structures of this formula and put them higher, and DFT didn't calculate them. The nearest is in space group Fm-3m, and is estimated to lie about 100 meV per atom higher.", "The relaxed crystal is itself among the listed phases, one built by analogy with a form of La₂CoAg.", "No lower state came from starting with parallel or opposed spins."]}, "run_times": {"relaxation_and_ground_state": ["The learned potential PET-MAD, first guess at the structure, which DFT may not use (8 atoms): 15 s on 4 vCPUs (Intel Xeon).", "r²SCAN single point, 9 runs (8 atoms): from 15 s (168 k-points, light settings) to 43 s (168 k-points, spin-polarised, light settings) on 4 vCPUs (AMD EPYC), summing to 4.0 min.", "r²SCAN single point, 3 runs: from 12 s (8 atoms, 420 k-points) to 21 s (16 atoms, 84 k-points, spin-polarised, light settings) on 16 vCPUs (AMD EPYC), summing to 52 s.", "r²SCAN relaxation (8 atoms, 200 k-points, 11 steps): 26 s on 16 vCPUs (AMD EPYC).", "r²SCAN single point with band energies (8 atoms, 240 k-points, bands at 311 k-points): 18 s on 16 vCPUs (AMD EPYC).", "Together these used 43 vCPU-minutes."]}}